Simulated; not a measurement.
{"formula": "AlPS4", "space_group": "I-4", "property": "band gap under pressure", "method": {"name": "r²SCAN, from cells of slightly less and more volume with the shape and atoms relaxed, at 0 K", "program": "dft", "known_error": "In our tests of r²SCAN on nine mostly stiff crystals without moments, the gap's dE/d ln V was on average 1.0 eV from the measured one and its dE/dP 7 meV per GPa, though a soft crystal's error per GPa can be many times that."}, "notes": ["The remaining notes are on the crystal's structure and ground state.", "The gap in r²SCAN is typically 20 to 30% too narrow, by our tests."], "caution": "Some of these results are doubtful; see the notes after them.", "structure": {"cell": {"a": 5.605, "c": 8.714}, "sites": [["Al", "2a", 0, 0, 0], ["P", "2c", 0, 0.5, 0.25], ["S", "8g", 0.221, 0.2802, 0.374]], "relaxed_in": "r²SCAN", "starting_structure": "a calculated one from the Open Quantum Materials Database"}, "values": {"gap_slope_with_pressure_meV_per_GPa": -108, "gap_slope_with_log_volume_eV": 2.78, "least_direct_gap_slope_with_log_volume_eV": 0.31, "hydrostatic_bulk_modulus_GPa": 25.8}, "ground_state": {"method": "r²SCAN", "program": "dft", "energy_above_hull_meV_per_atom": 15, "band_gap_eV": 2.76, "magnetic_order": "none"}, "notes_on_the_results": {"notes": ["With 2% less and more volume (steps of 0.02 in ln V), and the shape and atoms relaxed, the pressure changes by +0.54 and −0.49 GPa, which is a bulk modulus of 25.8 GPa. Each 1% of volume changes a by 0.50% and c by 0.01%.", "The r²SCAN gap changes by −57 meV when squeezed and by +54 meV when stretched, so dE/d ln V is 2.78 eV and dE/dP is −107.6 meV per GPa.", "The least direct gap changes by −7 meV when squeezed and by +6 meV when stretched, so its dE/d ln V is 0.31 eV and its dE/dP is −12.1 meV per GPa.", "A slope of under 1 eV in the volume is within the method's error, so even its sign is unsure.", "The remaining notes are on the crystal's structure and ground state.", "The crystal lies 15 meV per atom above another structure of this formula, one from the Materials Project in space group P-42c."]}, "run_times": {"this_property": ["r²SCAN relaxation in a fixed cell, 5 runs (6 atoms, 300 k-points): from 9 s (1 step) to 29 s (4 steps) on 4 vCPUs (Intel Xeon), summing to 96 s.", "r²SCAN single point with band energies, 3 runs (6 atoms, 4×4×4 k-mesh): from 5 s (bands at 25 k-points) to 7 s (bands at 45 k-points) on 4 vCPUs (Intel Xeon), summing to 18 s.", "Together these used 7.6 vCPU-minutes."]}}